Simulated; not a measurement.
{"formula": "SrCaSb2As2", "space_group": "Pm", "property": "electric field gradients and quadrupole couplings", "method": {"name": "r²SCAN+rVV10", "program": "dft", "known_error": "In our tests on 74 crystals, 83 quadrupole couplings of various elements lay typically 10% from the measured ones, and within 25% four times in five, though small ones can be far off."}, "notes": ["The gradients are for atoms at rest. Vzz is the tensor's principal value of largest size. A coupling is the size of eQVzz/h, for the isotope's tabulated quadrupole moment Q (Stone, IAEA, INDC(NDS)-0833, 2021). A site's number counts its element's sites in the structure's order.", "Spin–orbit coupling is left out, which can move the gradients at and beside Sb. In our tests it moved some heavy elements' by next to nothing, and Bi's in Bi₂Se₃ by over half."], "caution": "Some of these results are doubtful; see the notes after them.", "structure": {"cell": {"a": 4.391, "b": 4.234, "c": 8.996, "beta": 102.86}, "sites": [["Sr", "1a", 0, 0, 0], ["Ca", "1b", 0.1766, 0.5, 0.3923], ["Sb", "1a", 0.3685, 0, 0.7016], ["Sb", "1b", 0.7999, 0.5, 0.6718], ["As", "1a", 0.6284, 0, 0.2881], ["As", "1b", 0.5605, 0.5, 0.129]], "relaxed_in": "r²SCAN+rVV10", "starting_structure": "a calculated one from the Open Quantum Materials Database"}, "values": {"sites": {"Sr": {"Vzz_1e21_V_per_m2": -0.75, "asymmetry": 0.67, "isotope": "87Sr", "quadrupole_coupling_size_MHz": 5.57, "highest_NQR_line_MHz": 0.893}, "Ca": {"Vzz_1e21_V_per_m2": -0.44, "asymmetry": 0.89, "isotope": "43Ca", "quadrupole_coupling_size_MHz": 0.432, "highest_NQR_line_MHz": 0.085}, "Sb1": {"Vzz_1e21_V_per_m2": -38.3, "asymmetry": 0.15, "isotope": "121Sb", "quadrupole_coupling_size_MHz": 503, "highest_NQR_line_MHz": 150}, "Sb2": {"Vzz_1e21_V_per_m2": -36.2, "asymmetry": 0.17, "isotope": "121Sb", "quadrupole_coupling_size_MHz": 475, "highest_NQR_line_MHz": 142}, "As1": {"Vzz_1e21_V_per_m2": 24.0, "asymmetry": 0.79, "Vzz_axis": "along b", "isotope": "75As", "quadrupole_coupling_size_MHz": 181, "highest_NQR_line_MHz": 99.4}, "As2": {"Vzz_1e21_V_per_m2": 23.1, "asymmetry": 0.72, "Vzz_axis": "along b", "isotope": "75As", "quadrupole_coupling_size_MHz": 173, "highest_NQR_line_MHz": 94.0}}}, "ground_state": {"method": "r²SCAN+rVV10", "program": "dft", "energy_above_hull_meV_per_atom": 31, "magnetic_order": "none"}, "notes_on_the_results": {"notes": ["By Löwdin's projections, As1's p orbital along the axis of Vzz holds 0.93 electrons, and the two across it 1.32 each on average; As2's p orbital along the axis of Vzz holds 0.94 electrons, and the two across it 1.32 each on average. These counts move charge from anions to cations, so they compare only between sites with like neighbours, and to about 0.03 electron. In our tests such counts followed large changes of a gradient, but not always those of about 10%.", "At Sr, Ca, Sb1 and Sb2, a coarser mesh of k-points may change the gradient by up to a quarter, or by 0.04 × 10²¹ V/m² where it is small.", "Where the asymmetry is near 1, Vzz's sign and axis say little."]}, "run_times": {"this_property": ["r²SCAN+rVV10 single point with electric field gradients, 2 runs (6 atoms): 17 s (1,152 k-points) and 39 s (2,376 k-points) on 16 vCPUs (AMD EPYC).", "r²SCAN+rVV10 single point (6 atoms, 600 k-points): 18 s on 16 vCPUs (AMD EPYC).", "Together these used 20 vCPU-minutes."]}}